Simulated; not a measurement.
{"formula": "LiNbO2", "space_group": "P6_3/mmc", "property": "lattice thermal conductivity", "of": {"temperature_K": 300}, "method": {"name": "the phonons' Boltzmann equation with three-phonon, four-phonon and isotope scattering, and wave-like tunnelling between branches, on forces from r²SCAN", "program": "The DFT code, phono3py 4.13 and FourPhonon 1.3, with our own scripts for the force constants", "known_error": "In our test of r²SCAN near 300 K on 44 crystals that are bonded in three dimensions, it lay typically 13% above single crystals' measured values and 50% above polycrystals', and one in ten was off by a factor of 2."}, "notes": ["The crystal is taken as perfectly ordered, and any mixing of its elements on one kind of site, as in a solid solution, would usually lower the conductivity, and greatly if their masses differ widely.", "The conductivity is a mean over directions, for the perfect lattice as it is at 0 K, whether or not that survives to this temperature.", "The force constants were fitted to the forces in 78 randomly displaced supercells, with Born charges found by perturbation theory with r²SCAN.", "The strongest bonds set the cubic forces' share, which says little of a loosely held atom.", "The carriers' medians are weighted by the heat that each mode carries, and that of the free path needn't be the product of the other two. These medians follow whichever modes still carry the heat, so more scattering can raise them.", "The carriers' speed along a direction is only its part that way, and the figures that name no direction are of the mean.", "Branches are counted from the lowest at each wavevector.", "The phonons' mesh has 1,445 wavevectors, and a listed mode's share of the heat is that of all its equivalent wavevectors together. The modes nearest Γ also stand for the longer waves that the mesh misses, so their shares, and those of the lowest frequencies, depend on the mesh.", "Tunnelling between branches is in the conductivity, and is left out of the shares of the heat and of the medians. Tunnelling isn't calculated again for any figure in grains, with one isotope or without four-phonon scattering.", "The grains' walls are taken to scatter every phonon.", "Wavevectors q are in the reciprocal axes of the conventional cell.", "The remaining notes are on the crystal's structure and ground state.", "The gap in r²SCAN is typically 20 to 30% too narrow, by our tests."], "values": {"conductivity_W_per_m_K": 20, "conductivity_by_axis_W_per_m_K": {"a": 28, "b": 28, "c": 5.3}, "isotopically_pure_conductivity_W_per_m_K": 21, "conductivity_in_100_nm_grains_W_per_m_K": 16, "lattice_thermal_diffusivity_mm2_per_s": 6.3, "isochoric_heat_capacity_MJ_per_m3_K": 3.24, "heat_carriers": {"median_free_path_nm": 22, "median_speed_km_per_s": 4.4, "median_lifetime_ps": 5.0, "percent_of_heat_capacity_that_carries_half_the_heat": 4.2}, "heat_carriers_along_the_best_direction": {"median_speed_km_per_s": 3.8, "median_lifetime_ps": 4.8, "percent_of_heat_capacity_that_carries_half_the_heat": 2.8}, "heat_carriers_along_the_worst_direction": {"median_speed_km_per_s": 3.2, "median_lifetime_ps": 8.8, "percent_of_heat_capacity_that_carries_half_the_heat": 0.27}, "frequency_below_which_heat_is_carried_cm-1": {"50%": 184, "90%": 307}, "percent_of_heat_by_frequency_cm-1": {"0 to 50": 7, "50 to 100": 14, "100 to 150": 14, "150 to 200": 20, "200 to 250": 19, "250 to 300": 13, "300 to 350": 6, "350 to 400": 0, "400 to 450": 1, "over 450": 4}, "percent_of_heat_by_branch": {"1": 10, "2": 15, "3": 21, "4": 17, "5": 9, "6": 8, "7 to 24": 20}, "modes_that_carry_the_most_heat": [{"branch": 3, "at": "q = (1/17, 0, 0)", "equivalent_wavevectors": 6, "frequency_cm-1": 69, "speed_km_per_s": 8.7, "lifetime_ps": 20, "percent_of_heat": 3.2}, {"branch": 3, "at": "q = (1/17, 0, 1/5)", "equivalent_wavevectors": 12, "frequency_cm-1": 74, "speed_km_per_s": 8.0, "lifetime_ps": 9.8, "percent_of_heat": 2.2}, {"branch": 2, "at": "q = (1/17, 0, 0)", "equivalent_wavevectors": 6, "frequency_cm-1": 42, "speed_km_per_s": 5.3, "lifetime_ps": 30, "percent_of_heat": 1.8}, {"branch": 1, "at": "q = (1/17, 0, 1/5)", "equivalent_wavevectors": 12, "frequency_cm-1": 47, "speed_km_per_s": 4.9, "lifetime_ps": 21, "percent_of_heat": 1.8}, {"branch": 4, "at": "q = (1/17, 1/17, 0)", "equivalent_wavevectors": 6, "frequency_cm-1": 118, "speed_km_per_s": 8.3, "lifetime_ps": 15, "percent_of_heat": 1.6}, {"branch": 5, "at": "q = (2/17, 1/17, 1/5)", "equivalent_wavevectors": 24, "frequency_cm-1": 176, "speed_km_per_s": 7.5, "lifetime_ps": 5.4, "percent_of_heat": 1.5}, {"branch": 3, "at": "q = (1/17, 0, 2/5)", "equivalent_wavevectors": 12, "frequency_cm-1": 71, "speed_km_per_s": 5.0, "lifetime_ps": 20, "percent_of_heat": 1.4}, {"branch": 2, "at": "q = (1/17, 0, 1/5)", "equivalent_wavevectors": 12, "frequency_cm-1": 47, "speed_km_per_s": 4.9, "lifetime_ps": 15, "percent_of_heat": 1.3}], "heat_capacity_weighted_anharmonic_linewidth_percent_of_frequency": 1.6, "cubic_forces_at_classical_thermal_displacements_percent_of_harmonic": 12, "four_phonon_percent_of_heat_carrying_phonons_scattering": 15, "tunnelling_percent_of_conductivity": 1}, "structure": {"cell": {"a": 2.903, "c": 10.436}, "sites": [["Li", "2a", 0, 0, 0], ["Nb", "2c", "1/3", "2/3", 0.25], ["O", "4f", "1/3", "2/3", 0.6232]], "relaxed_in": "r²SCAN", "starting_structure": "a measured one from the Crystallography Open Database"}, "ground_state": {"method": "r²SCAN", "program": "dft", "energy_above_hull_meV_per_atom": 0, "magnetic_order": "none"}, "notes_on_the_results": {"notes": ["The conductivity would be 24% higher without four-phonon scattering, and 1% lower in the relaxation-time approximation.", "Our own correction for the longest sound waves, which phono3py's mesh samples poorly, gives 6% of the conductivity.", "A separate calculation of its harmonic spectrum, by frozen waves, found no imaginary mode at its own wavevectors."]}, "run_times": {"this_property": ["Drawing of randomly displaced supercells: 1 s on 4 vCPUs (AMD EPYC).", "r²SCAN single point, 44 runs: from 5 s (24 atoms, 75 k-points) to 24 s (40 atoms, 24 k-points) on 16 vCPUs, summing to 7.8 min.", "r²SCAN single point, 38 runs: from 8 s (24 atoms, 36 k-points) to 23 s (24 atoms, 32 k-points) on 4 vCPUs, summing to 7.9 min.", "r²SCAN DFPT permittivity and Born charges with their ground state (8 atoms, 243 k-points, 400-point k-mesh for the field's response in a reduced basis): 2.2 min on 4 vCPUs (Intel Xeon).", "phono3py and FourPhonon, phonon Boltzmann transport with three-phonon scattering and randomly sampled four-phonon processes, after a fit of force constants to given forces (8 atoms, 1,445 three-phonon q-points): 4.6 min on 16 vCPUs (AMD EPYC).", "Together these used 4.0 vCPU-hours."]}}